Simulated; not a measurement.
{"formula": "NbW2MoB4", "space_group": "Amm2", "property": "optical response and colour of a metal", "method": {"name": "r²SCAN", "program": "dft", "known_error": "In our tests on 21 metals, its reflectance near 633 nm missed the measured one by 4 percentage points in the median, but by 19 to 28 in copper, TiN and AuAl₂, and in an earlier test by 38 in VN."}, "notes": ["The spectrum is that of independent particles, without local fields or spin–orbit coupling. The free electrons' damping isn't calculated, but taken as 0.1 eV. The transitions between bands are smeared by 0.1 eV, and their lifetimes, which would smooth peaks and dips, are left out.", "A reflectance is a flat surface's at normal incidence, and the colour is that of its mirror reflection in daylight. They and ε are means over polarisations. The film is free-standing and has that mean ε, and the sunlight is AM1.5G. The sphere is far smaller than the wavelength, and a value for a range is a mean over photon energy.", "The lowest plasmon is taken as the first energy at which ε₁ rises through zero with an ε₂ under 2, or under 5 if that zero is sharp."], "values": {"unscreened_plasma_energy_of_free_electrons_eV": 5.49, "least_unscreened_plasma_energy_over_polarisations_eV": 5.44, "polarisation_of_plasmon_and_onset": "none, as they are those of the mean ε", "lowest_plasmon_eV": null, "interband_onset_eV": null, "reflectance_percent": {"450 nm": 51, "550 nm": 52, "633 nm": 56, "650 nm": 59}, "permittivity_at_633_nm": {"ε1": -4.5, "ε2": 17}, "interband_ε2": {"0.5 eV": 99, "0.75 eV": 70, "1 eV": 47, "1.25 eV": 32, "1.5 eV": 27, "2 eV": 16, "3 eV": 14, "5 eV": 15}, "plasmonic_quality_−ε1/ε2_at_633_nm": 0.27, "colour_CIELAB": {"L*": 78, "a*": 2, "b*": 1, "C*": 2}, "sunlight_absorbed_by_an_opaque_piece_percent": 36, "daylight_through_a_10_nm_film_percent": 25, "width_of_hyperbolic_range_eV": 0.0, "absorption_of_a_small_sphere_in_water_um2_per_um3": {"400 to 700 nm": 15, "700 to 1350 nm": 4.1}, "mean_interband_ε2_from_800_to_2500_nm": 51}, "structure": {"cell": {"a": 6.202, "b": 3.19, "c": 8.546}, "sites": [["Nb", "2a", 0, 0, 0], ["W", "4c", 0.2538, 0, 0.2902], ["Mo", "2b", 0.5, 0, 0.001], ["B", "2a", 0, 0, 0.7072], ["B", "2b", 0.5, 0, 0.7069], ["B", "4c", 0.2518, 0, 0.5875]], "relaxed_in": "r²SCAN", "starting_structure": "a calculated one, made by putting other elements into a structure from the Materials Project or the Crystallography Open Database and relaxing it with the learned potential PET-OMat"}, "ground_state": {"method": "r²SCAN", "program": "dft", "energy_above_hull_meV_per_atom": 6, "magnetic_order": "none"}, "notes_on_the_results": {"notes": ["The free electrons' plasma energy is 5.49 eV (5.4 along a, 5.6 along b and 5.5 along c). The mean ε₁ first rises through zero at 2.30 eV, but with an ε₂ of 18 that is too damped to count as a plasmon. The mean ε has no plasmon up to 24 eV.", "Up to 8 eV, the mean ε₂ of the transitions between bands has a local peak of 15 at 5.1 eV. It is already over 1 at 0.3 eV, the lowest energy that is looked at, so no onset is given.", "At 633 nm, by axis, ε is −7.9 + 18i along a, −3.3 + 19i along b and −2.2 + 14i along c. Depending on the polarisation, it reflects 62% along a, 56% along b and 51% along c, a contrast of 11 points.", "The absorption of a small sphere of it in water has no strong, clear peak between 0.5 and 5 eV, but rises to 31 μm² per μm³ by 5 eV. The sphere's plasmon needs ε₁ near −3.5 and a small ε₂.", "From 2.06 eV to 3.24 eV, ε₁ is negative for one polarisation and positive for another, and that is the widest of several such stretches. But to count as hyperbolic it has to be larger in size than ε₂ in both, and no such range is 0.05 eV wide. Within that stretch it comes nearest at 2.46 eV, where ε is −4.1 + 19i along a, 0.22 + 17i along b and 3.7 + 17i along c."]}, "run_times": {"this_property": ["r²SCAN single point with independent-particle optics (8 atoms, 750 k-points, 49 empty bands, k·p interpolation between the k-points): 9.3 min on 4 vCPUs (AMD EPYC)."]}}